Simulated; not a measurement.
{"formula": "KTeOF3", "space_group": "P2_1", "property": "lattice thermal conductivity", "of": {"temperature_K": 600}, "method": {"name": "the phonons' Boltzmann equation by relaxation times, with three-phonon and isotope scattering, and wave-like tunnelling between branches, on forces from r²SCAN", "program": "The DFT code and phono3py 4.13, with our own scripts for the force constants", "known_error": "In our tests near 300 K, some in PBEsol, crystals that were too anharmonic for this method or had imaginary modes came out at 0.3 to 4 times the measured value."}, "notes": ["The crystal is taken as perfectly ordered, and any mixing of its elements on one kind of site, as in a solid solution, would usually lower the conductivity, and greatly if their masses differ widely.", "Wavevectors q are in the reciprocal axes of the conventional cell.", "The values leave out spin–orbit coupling.", "The remaining notes are on the crystal's structure and ground state.", "The gap of a halide in r²SCAN is typically 25 to 35% too narrow, by our tests."], "caution": "Some of these results are doubtful; see the notes after them.", "values": {"conductivity_W_per_m_K": null}, "structure": {"cell": {"a": 6.239, "b": 4.731, "c": 7.937, "beta": 100.34}, "sites": [["K", "2a", 0.1469, 0, 0.3308], ["Te", "2a", 0.3478, -0.0466, 0.7997], ["O", "2a", 0.0852, 0.0188, 0.671], ["F", "2a", 0.249, 0.0327, 1.0221], ["F", "2a", 0.286, 0.5725, 0.8617], ["F", "2a", 0.5544, 0.243, 0.3959]], "relaxed_in": "r²SCAN", "starting_structure": "a calculated one from the Materials Project"}, "ground_state": {"method": "r²SCAN", "program": "dft", "energy_above_hull_meV_per_atom": 84, "magnetic_order": "none"}, "notes_on_the_results": {"notes": ["The conductivity isn't settled, since the fitted force constants give imaginary phonons, among them a long sound wave of 4i cm⁻¹ at q = (0, 1/12, 0) (in the Brillouin zone of P2_1), with 52% of its kinetic energy on Te, 25% on F and 16% on K, which may be the fit's error or a real instability.", "With the imaginary modes simply left out, phono3py gives 0.50 W/(m K) at 600 K, as a mean over directions, with principal values from 0.37 to 0.58. That is by relaxation times and tunnelling, and without four-phonon scattering. It may be far off, and counts as no value. In our test in DFT, five real crystals with modes of up to 110i cm⁻¹ came out at 0.3 to 1.9 times their measured conductivities.", "In its harmonic spectrum, by frozen waves, a mode at Γ or on the zone's boundary is too soft, beside the calculation's noise, to be sure of its frequency or that it's real.", "The remaining notes are on the crystal's structure and ground state.", "The crystal's relaxation moved far from the starting structure.", "The crystal lies 84 meV per atom above another structure of this formula, a measured one (COD 1536507) in space group P4_2/n."]}, "run_times": {"this_property": ["Drawing of randomly displaced supercells: 1 s on 4 vCPUs (AMD EPYC).", "r²SCAN single point, 82 runs: from 4 s to 27 s (both of those: 60 atoms, 4 k-points) on 16 vCPUs, summing to 14 min.", "r²SCAN single point, 64 runs: from 7 s (36 atoms, 4 k-points) to 23 s (36 atoms, 2×2×2 k-mesh) on 4 vCPUs, summing to 16 min.", "r²SCAN DFPT permittivity and Born charges with their ground state (12 atoms, 48 k-points, further k-points of its own for the field's response): 12 s on 16 vCPUs (Intel Xeon).", "phono3py, harmonic phonons, after a fit of force constants to given forces (12 atoms, 693 q-points): 2.0 min on 16 vCPUs (AMD EPYC).", "phono3py, phonon Boltzmann transport by relaxation times with three-phonon scattering, after a fit of force constants to given forces (12 atoms, 693 q-points): 3.6 min on 16 vCPUs (AMD EPYC).", "Together these used 6.2 vCPU-hours."]}}